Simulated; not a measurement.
{"formula": "CaNi(SO4)2", "space_group": "C2/m", "property": "lattice thermal conductivity", "of": {"temperature_K": 300}, "method": {"name": "harmonic phonons by finite displacements in r²SCAN+U", "program": "Our DFT code for the forces and phonopy 4.13 for the interpolation, with our own scripts for the force constants and sums", "known_error": "In our tests of r²SCAN, 11 of 136 crystals with a measured structure had an imaginary mode, and in 7 crystals whose lowest mode was at 20i to 73i cm⁻¹, VASP's lay within 9 cm⁻¹ of it."}, "notes": ["Its magnetic state has less symmetry than its space group, as has any distortion that comes with it, which can split modes, and where it makes two kinds of one named point, the softer is listed.", "Wavevectors q are in the reciprocal axes of the conventional cell.", "The remaining notes are on the crystal's structure and ground state.", "In our tests on oxides of divalent Mn or Ni, the gap in r²SCAN with a U was mostly too narrow, by up to 1.8 eV.", "r²SCAN+U can choose the wrong magnetic order, or give one to a crystal that really has none."], "caution": "Some of these results are doubtful; see the notes after them.", "structure": {"cell": {"a": 7.978, "b": 5.217, "c": 6.996, "beta": 92.4}, "sites": [["Ca", "2a", 0, 0, 0], ["Ni", "2c", 0, 0, 0.5], ["S", "4i", 0.3636, 0, 0.7251], ["O", "4i", 0.248, 0, 0.5589], ["O", "4i", 0.2827, 0, 0.91], ["O", "8j", 0.0272, 0.2667, 0.2799]], "relaxed_in": "r²SCAN+U (U = 2.4 eV on Ni)", "starting_structure": "a calculated one from the Alexandria database"}, "values": {"conductivity_W_per_m_K": null}, "ground_state": {"method": "r²SCAN+U", "program": "our DFT code", "energy_above_hull_meV_per_atom": 15, "magnetic_order": "antiferromagnetic"}, "notes_on_the_results": {"notes": ["No conductivity was calculated, since the Boltzmann equation needs every phonon to be real.", "There are imaginary modes at 3 of the 8 wavevectors that were calculated. The lowest calculated mode is 64i cm⁻¹ at q = (0, 0, 1/2). It has 65% of its kinetic energy on O and 35% on Ca. So the crystal would distort at 0 K, unless zero-point motion prevents it. Heat can make such a structure stable, which harmonic phonons can't show."]}, "run_times": {"this_property": ["Our DFT code, r²SCAN+U single point, 178 runs (spin-polarised): from 10 s (24 atoms, 48 k-points) to 36 s (48 atoms, 24 k-points) on 16 vCPUs (AMD EPYC), summing to 66 min.", "Our DFT code, PBEsol+U single point (24 atoms, 32 k-points, spin-polarised): 22 s on 4 vCPUs (AMD EPYC).", "Our DFT code, PBEsol+U single point (24 atoms, 144 k-points, spin-polarised): 19 s on 16 vCPUs (AMD EPYC).", "Our DFT code, PBEsol+U relaxation (24 atoms, 32 k-points, spin-polarised, 6 steps): 13 s on 16 vCPUs (AMD EPYC).", "Our DFT code, PBEsol+U single point with band energies, 2 runs (24 atoms, 144 k-points, spin-polarised): 32 s (bands at 77 k-points) and 48 s (bands at 134 k-points) on 16 vCPUs (AMD EPYC).", "Our DFT code, PBEsol+U DFPT permittivity and Born charges with their ground state (24 atoms, 32 k-points, further k-points of its own for the field's response, spin-polarised): 33 s on 16 vCPUs (AMD EPYC).", "phonopy, phonon spectrum and thermal properties from given force constants (12 atoms): 22 s on 4 vCPUs (Intel Xeon).", "phonopy, phonon density of states from given force constants (12 atoms): 8 s on 4 vCPUs (Intel Xeon).", "Together these used 18 vCPU-hours."]}}